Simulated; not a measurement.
{"formula": "LaBi3Te6", "space_group": "P2_1/m", "property": "effective masses", "method": {"name": "r²SCAN+rVV10 without spin–orbit coupling or phonons, as the bare bands' conductivity masses, averaged over each edge's carriers at 300 K", "program": "The DFT code and BoltzTraP2 26.3.1", "known_error": "In our tests on two lead chalcogenides, of whose gaps spin–orbit coupling takes much, masses without it were about four times the measured ones or more."}, "notes": ["A carrier's mass is the harmonic mean over directions.", "The distance to the next band is the least at one k-point, among the states within 0.1 eV of the edge.", "Coordinates of k are in the reciprocal axes of the conventional cell.", "The remaining notes are on the crystal's structure and ground state.", "The ground state's band edges weren't searched for again with spin–orbit coupling, so its gap with that may be too wide. The ground state's two gaps alone don't show whether spin–orbit coupling has inverted the bands.", "Without spin–orbit coupling, the gap in r²SCAN+rVV10 of a compound of Pb, Bi or Po can be far wider than the real one, as it is in PbTe and Bi₂Te₃.", "With spin–orbit coupling a gap in r²SCAN+rVV10 is usually too narrow, unless the bands are inverted, so it needn't be nearer the real one than the gap without."], "caution": "Some of these results are doubtful; see the notes after them.", "values": {"electron_mass_mₑ": 0.56, "electron_masses_by_direction_mₑ": {"at 17° from a": 0.27, "along b": 1.2, "at 17° from the normal to the ab plane": 1.2}, "electron_density_of_states_mass_mₑ": 1.7, "effective_density_of_conduction_states_at_300_K_per_cm3": 5.4e+19, "conduction_bottom_at": "zone-boundary point k = (0.5, 0, 0)", "distance_to_the_next_conduction_band_eV": 0.02, "hole_mass_mₑ": 0.9, "hole_masses_by_direction_mₑ": {"along c": 0.48, "along b": 0.96, "normal to the bc plane": 4.9}, "hole_density_of_states_mass_mₑ": 1.1, "effective_density_of_valence_states_at_300_K_per_cm3": 3e+19, "valence_top_at": "zone-boundary point k = (0, 0, 0.5)", "distance_to_the_next_valence_band_eV": 0.18}, "structure": {"cell": {"a": 13.141, "b": 4.403, "c": 13.132, "beta": 110.34}, "sites": [["La", "2e", 0.1959, 0.25, 0.0437], ["Bi", "2e", 0.3423, 0.25, 0.4501], ["Bi", "2e", 0.6028, 0.25, 0.1483], ["Bi", "2e", 0.9598, 0.25, 0.6953], ["Te", "2e", 0.1217, 0.25, 0.4759], ["Te", "2e", 0.2342, 0.25, 0.8005], ["Te", "2e", 0.5626, 0.25, 0.3862], ["Te", "2e", 0.6011, 0.25, 0.9201], ["Te", "2e", 0.7577, 0.25, 0.7478], ["Te", "2e", 0.9721, 0.25, 0.1081]], "relaxed_in": "r²SCAN+rVV10", "starting_structure": "a calculated one from the Alexandria database"}, "ground_state": {"method": "r²SCAN+rVV10", "program": "dft", "energy_above_hull_meV_per_atom": 27, "magnetic_order": "none"}, "notes_on_the_results": {"notes": ["Spin–orbit coupling, which is left out, takes much of HSE06's gap, so the real masses may be far from these, and even several times lighter.", "HSE06 puts the conduction bottom at zone-boundary point k = (0, 0, 0.5), so the electrons' masses may differ from these.", "Spin–orbit coupling may invert these bands, which would make these masses false."]}, "run_times": {"this_property": ["r²SCAN+rVV10 single point with band energies, 7 runs (20 atoms, 36 k-points): from 11 s (bands at 1 k-point) to 2.1 min (bands at 320 k-points) on 16 vCPUs (AMD EPYC), summing to 8.6 min.", "BoltzTraP2, band interpolation and Boltzmann transport (20 atoms, 8 bands, 715 irreducible k-points): 19 s on 4 vCPUs (AMD EPYC).", "Together these used 2.3 vCPU-hours."]}}